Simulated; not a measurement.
{"formula": "Tb2O2S", "space_group": "P-3m1", "property": "phonon spectrum", "method": {"name": "harmonic phonons by finite displacements in r²SCAN", "program": "Our DFT code for the forces and phonopy 4.13 for the interpolation, with our own scripts for the force constants and sums", "known_error": "In our tests of r²SCAN on insulators without moments, the highest optical frequency at Γ, without any longitudinal shift, was typically 1.3% from the measured one (91 crystals) and the entropy at 298 K 1.2% (62), with nine in ten within about 6 and 4%, but one soft polar mode was 30% too low."}, "notes": ["The force constants are from frozen waves at 8 distinct wavevectors, on a superlattice that is at least 13 Å across.", "The LO–TO splitting is from Born charges and ε∞ found by perturbation theory in our DFT code with r²SCAN.", "The optical frequencies at Γ are without the shift of the longitudinal modes.", "The sums over the modes are given whether or not the crystal survives to each temperature, and leave out anharmonicity and thermal expansion.", "The sums also lack the part of the 4f electrons that are held in the core.", "An instability between the calculated wavevectors could be missed, as could a weak one to a uniform strain.", "The Debye temperature is that of a Debye spectrum with the same mean frequency, and can lie far from the usual one, which rests on the sound waves.", "The dispersion's lines are in the reciprocal axes of the conventional cell, and run from Γ up to the wave that doubles the primitive cell. A point with * is interpolated, which is least sure for the lowest branches, and can make a real mode imaginary. At ζ = 0 the longitudinal modes have their shift for that direction.", "Our tests of these vibrations against measurement had no crystal with a partly filled 4f shell in the core.", "The remaining notes are on the crystal's structure and ground state.", "Tb is calculated as trivalent, with its 4f electrons held in the core, so their moment and levels are left out. Its PAW file is pslibrary's, regenerated with an added f projector that was set by agreement with VASP.", "Tb's filled 4f level can really lie above the anions' bands, and narrow the gap greatly.", "The gap in r²SCAN is usually too narrow, unless a real 4f level lies inside it."], "values": {"has_imaginary_modes": false, "highest_frequency_cm-1": 558, "optical_frequencies_at_gamma_cm-1": [108, 108, 197, 205, 205, 248, 375, 375, 442, 442, 446, 468], "highest_longitudinal_frequency_at_gamma_cm-1": 557, "frequencies_at_zone_boundary_cm-1": {"A": [63, 63, 90, 90, 107, 153, 204, 204, 336, 379, 379, 439, 439, 467, 558], "L": [91, 101, 127, 129, 184, 213, 220, 247, 256, 334, 366, 376, 447, 507, 531], "M": [95, 120, 125, 125, 185, 196, 223, 242, 261, 333, 365, 377, 447, 499, 539]}, "dispersion_cm-1": {"(ζ, 0, 0)": {"ζ = 0": [0, 0, 0, 108, 108, 197, 205, 241, 248, 375, 442, 442, 446, 468, 523], "ζ = 1/8*": [36, 40, 67, 111, 122, 190, 208, 244, 248, 371, 404, 442, 455, 478, 527], "ζ = 1/4": [65, 75, 117, 122, 151, 177, 215, 247, 251, 355, 372, 428, 445, 497, 531], "ζ = 3/8*": [87, 101, 123, 138, 178, 181, 221, 244, 258, 338, 360, 398, 448, 501, 535], "ζ = 1/2": [95, 120, 125, 125, 185, 196, 223, 242, 261, 333, 365, 377, 447, 499, 539]}, "(ζ, ζ, 0)": {"ζ = 0": [0, 0, 0, 108, 108, 197, 205, 241, 248, 375, 442, 442, 446, 468, 523], "ζ = 1/6*": [79, 83, 122, 135, 156, 174, 220, 249, 249, 355, 366, 413, 448, 506, 525], "ζ = 1/4": [104, 111, 124, 158, 175, 182, 232, 246, 252, 335, 355, 382, 459, 516, 517], "ζ = 1/3*": [116, 116, 123, 173, 181, 181, 241, 241, 253, 327, 361, 361, 466, 515, 515], "ζ = 1/2": [95, 120, 125, 125, 185, 196, 223, 242, 261, 333, 365, 377, 447, 499, 539]}, "(0, 0, ζ)": {"ζ = 0": [0, 0, 0, 108, 108, 197, 205, 205, 331, 375, 375, 442, 442, 468, 557], "ζ = 1/8*": [21, 21, 33, 106, 106, 192, 205, 205, 332, 376, 376, 442, 442, 468, 557], "ζ = 1/4*": [40, 40, 65, 102, 102, 180, 204, 204, 334, 377, 377, 440, 440, 468, 557], "ζ = 3/8*": [56, 56, 93, 95, 95, 164, 204, 204, 336, 379, 379, 439, 439, 467, 558], "ζ = 1/2": [63, 63, 90, 90, 107, 153, 204, 204, 336, 379, 379, 439, 439, 467, 558]}}, "density_of_states": {"bin_width_cm-1": 40, "percent_of_modes": [0, 3, 14, 10, 11, 9, 11, 0, 8, 9, 3, 7, 7, 6]}, "mean_frequency_cm-1": 273, "mean_frequency_by_element_cm-1": {"Tb": 141, "O": 419, "S": 244}, "debye_temperature_of_the_mean_frequency_K": 523, "widest_gap_cm-1": 0, "zero_point_energy_meV_per_atom": 50.7, "vibrational_free_energy_meV_per_atom": {"50 K": 50, "100 K": 48, "200 K": 36, "298 K": 15, "600 K": -88, "1000 K": -283}, "vibrational_entropy_J_per_K_mol_atoms": {"50 K": 1.8, "100 K": 6.6, "200 K": 16.5, "298 K": 24.3, "600 K": 40.2, "1000 K": 52.6}, "isochoric_heat_capacity_J_per_K_mol_atoms": {"50 K": 4.1, "100 K": 10.4, "200 K": 17.9, "298 K": 21.1, "600 K": 23.9, "1000 K": 24.5}, "isochoric_specific_heat_at_298_K_J_per_g_K": 0.276, "mean_on_site_force_constant_N_per_m": {"Tb": 223, "O": 173, "S": 118}, "rms_displacement_along_one_axis_at_298_K_Å": {"Tb": 0.062, "O": 0.073, "S": 0.073}, "rms_displacement_along_one_axis_at_0_K_Å": {"Tb": 0.03, "O": 0.053, "S": 0.048}, "rms_displacement_by_axis_at_298_K_Å": {"Tb": {"c": 0.063, "perpendicular to c": 0.062}, "O": {"c": 0.072, "perpendicular to c": 0.074}, "S": {"c": 0.069, "perpendicular to c": 0.075}}}, "structure": {"cell": {"a": 3.812, "c": 6.618}, "sites": [["Tb", "2d", "1/3", "2/3", 0.2827], ["O", "2d", "1/3", "2/3", 0.6289], ["S", "1a", 0, 0, 0]], "relaxed_in": "r²SCAN", "starting_structure": "a calculated one from the Materials Project"}, "ground_state": {"method": "r²SCAN", "program": "our DFT code", "energy_above_hull_meV_per_atom": 0, "magnetic_order_without_4f_moments": "none"}, "notes_on_the_results": {"notes": ["The zone's boundary is listed only where a wave doubles the cell. The softest mode there has 93% of its kinetic energy on Tb, and moves the atoms mostly perpendicular to c. Tb moves furthest.", "The spectrum has no gap wider than 6 cm⁻¹."]}, "run_times": {"this_property": ["Our DFT code, r²SCAN single point, 22 runs: from 10 s (5 atoms, 192 k-points) to 25 s (10 atoms, 96 k-points) on 4 vCPUs (AMD EPYC), summing to 6.8 min.", "Our DFT code, r²SCAN single point, 19 runs (20 atoms, 48 k-points): 11 to 17 s each on 16 vCPUs, summing to 4.4 min.", "Our DFT code, r²SCAN DFPT permittivity and Born charges with their ground state (5 atoms, 144 k-points, 144-point k-mesh for the field's response in a reduced basis, 400-point k-mesh for the sum of the electric susceptibility): 53 s on 4 vCPUs (AMD EPYC).", "phonopy, phonon spectrum and thermal properties from given force constants (5 atoms): 2 s on 4 vCPUs (AMD EPYC).", "phonopy, phonon density of states from given force constants (5 atoms): 2 s on 4 vCPUs (AMD EPYC).", "phonopy, phonon dispersion from given force constants (5 atoms): 1 s on 4 vCPUs (AMD EPYC).", "Together these used 1.7 vCPU-hours."]}}